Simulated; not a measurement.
{"formula": "Pt5Zn2Sn", "space_group": "Pbam", "property": "Mössbauer parameters", "of": {"nucleus": "119Sn"}, "method": {"name": "r²SCAN", "program": "dft", "known_error": "In our tests its isomer shifts missed 27 measured ones by 0.12 mm/s on average, and its splittings were typically a quarter off, and too large for tin(II)."}, "notes": ["The parameters are for atoms at rest. Velocities are for the γ ray of 23.87 keV. The splitting has the sign of eQVzz, for the excited level's tabulated quadrupole moment Q of −132 mb (Stone, IAEA, INDC(NDS)-0833, 2021).", "The isomer shift is against CaSnO₃ or SnO₂, from the density at the nucleus by a straight line that is fitted to the measured shifts of 27 sites. How well it ranks similar crystals hasn't been tested.", "Spin–orbit coupling is left out, which can move the gradients at and beside Pt and Sn. In our tests it moved some heavy elements' by next to nothing, and Bi's in Bi₂Se₃ by over half.", "Where the asymmetry is near 1, the signs and Vzz's axis say little."], "values": {"sites": {"Sn": {"isomer_shift_mm_per_s": 1.24, "quadrupole_splitting_mm_per_s": 0.94, "Vzz_1e21_V_per_m2": 9.9, "asymmetry": 0.98}}}, "structure": {"cell": {"a": 5.594, "b": 10.974, "c": 4.022}, "sites": [["Pt", "2a", 0, 0, 0], ["Pt", "4g", 0.0477, 0.2574, 0], ["Pt", "4h", 0.2239, 0.6163, 0.5], ["Zn", "4h", 0.1898, 0.8581, 0.5], ["Sn", "2c", 0, 0.5, 0]], "relaxed_in": "r²SCAN", "starting_structure": "a calculated one from the Alexandria database"}, "ground_state": {"method": "r²SCAN", "program": "dft", "energy_above_hull_meV_per_atom": 18, "magnetic_order": "none"}, "notes_on_the_results": {"notes": ["At Sn the asymmetry is so near 1 that the quadrupole splitting and Vzz have no sign.", "By Löwdin's projections, Sn's valence shell holds 1.39 s and 3.02 p electrons, of which the p orbital along the axis of Vzz holds 1.04 electrons, and the two across it 0.99 each on average. These counts move charge from anions to cations, so they compare only between sites with like neighbours, and to about 0.03 electron. In our tests an imbalance of under 0.2 electron followed the gradient poorly. In a few test crystals an s electron was worth about +3.6 mm/s of shift, and a p electron −0.4."]}, "run_times": {"this_property": ["r²SCAN single point with electric field gradients, 2 runs (16 atoms): 21 s (704 k-points) and 21 s (378 k-points) on 16 vCPUs.", "r²SCAN single point (16 atoms, 378 k-points): 22 s on 16 vCPUs (AMD EPYC).", "Together these used 17 vCPU-minutes."]}}